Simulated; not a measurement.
{"formula": "YOCl", "space_group": "R-3m", "property": "one free layer's structure and bands, and the energy to peel it off the crystal", "method": {"name": "r²SCAN+rVV10, with HSE06 for the gap that is marked so", "program": "dft", "known_error": "In our tests its exfoliation energies lay within the wide scatter of measurements for three crystals and 35% under the one measurement for a fourth, the gaps of 11 monolayers were on average a fifth narrower than tunnelling spectra give on a substrate (which itself narrows them), and the ionisation energies of three dichalcogenides were within 0.15 eV of the usual values on a substrate, so that with the narrow gaps their affinities came out 0.4 to 0.6 eV too large, while wide-gap BN's ionisation energy was 1.5 eV too small. Those tests were all without HSE06."}, "notes": ["Here k is in the reciprocal vectors of the layer's cell.", "The layer's values leave out spin–orbit coupling.", "The shortest contact between the crystal's layers is Cl–Cl.", "The layer was relaxed with about 14 Å of vacuum between its images, keeping its symmetry, and wasn't tested for distortions or unstable vibrations. Its cell is converged to about 0.3% by its stress, with any steps made between relaxations in fixed cells.", "The space group and the ground state are the bulk crystal's, as are the sizes of the errors in the later notes, though their warnings about the method hold for the layer too.", "The remaining notes are on the crystal's structure and ground state.", "The gap in r²SCAN+rVV10 is typically 20 to 30% too narrow, by our tests."], "caution": "Some of these results are doubtful; see the notes after them.", "values": {"exfoliation_energy_meV_per_Å2": 13.0, "exfoliation_energy_meV_per_atom": 27, "layer_band_gap_eV": 4.85, "layer_gap_is_direct": false, "layer_least_direct_gap_eV": 5.19, "layer_valence_top_at": "a point near k = (0.09, 0.04)", "layer_conduction_bottom_at": "K", "layer_band_gap_hse06_eV": 5.9, "layer_ionisation_energy_eV": 8.32, "layer_electron_affinity_eV": 3.47, "layer_magnetic_order": "none", "layer_thickness_between_outermost_nuclei_Å": 6.32, "layer_strain_when_freed_percent": 0.0, "layer_spacing_in_the_crystal_Å": 9.3, "shortest_contact_between_layers_Å": 3.71}, "structure": {"free_layer": {"layer_group_in_its_standard_setting": "p-3m1", "cell": {"a": 3.782, "b": 3.782, "gamma": 120.0}, "columns": ["element", "x", "y", "height_Å"], "atoms": [["Y", 0.3333, 0.6667, -1.426], ["Y", 0.6667, 0.3333, 1.426], ["O", 0.6667, 0.3333, -0.846], ["O", 0.3333, 0.6667, 0.846], ["Cl", 0.0, 0.0, -3.159], ["Cl", 0.0, 0.0, 3.159]], "relaxed_in": "r²SCAN+rVV10"}, "bulk_crystal": {"cell": {"a": 3.782, "c": 27.903}, "sites": [["Y", "6c", 0, 0, 0.2178], ["O", "6c", 0, 0, 0.1364], ["Cl", "6c", 0, 0, 0.387]], "relaxed_in": "r²SCAN+rVV10", "starting_structure": "a calculated one from the Materials Project"}}, "ground_state": {"method": "r²SCAN+rVV10", "program": "dft", "energy_above_hull_meV_per_atom": 0, "magnetic_order": "none"}, "notes_on_the_results": {"notes": ["Where the edges lie is less sure than the gap, since other valleys may come close.", "In HSE06, by the DFT code, at the same positions and without spin–orbit coupling, the layer's gap is 5.90 eV, indirect by 0.40 eV. The crystal's gap in HSE06 is 5.79 eV."]}, "run_times": {"this_property": ["r²SCAN+rVV10 single point, 6 runs (6 atoms): from 5 s to 8 s (both of those: 108 k-points) on 4 vCPUs (AMD EPYC), summing to 38 s.", "r²SCAN+rVV10 relaxation in a fixed cell, 2 runs (6 atoms, 36 k-points, cell with vacuum): 7 s (3 steps) and 11 s (5 steps) on 4 vCPUs (AMD EPYC).", "r²SCAN+rVV10 single point with band energies, 3 runs (6 atoms, 36 k-points, cell with vacuum): from 9 s (bands at 44 k-points) to 12 s (bands at 42 k-points) on 4 vCPUs (AMD EPYC), summing to 31 s.", "HSE06 single point with band energies, 2 runs (6 atoms): 9 s (25 k-points, bands at 2 k-points, cell with vacuum) and 10 s (50 k-points, bands at 3 k-points) on 16 vCPUs.", "Together these used 11 vCPU-minutes."]}}